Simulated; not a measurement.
{"formula": "CuNi3Pd2Te8", "space_group": "R3m", "property": "relaxed structure and formation energy", "method": {"name": "r²SCAN", "program": "dft", "known_error": "On magnetic metals in our tests, it missed measured formation enthalpies by 0.08 eV per atom and volumes by 2% on average. Its competing phases and elements may have used any of our builds. Put on one zero, their energies agreed within 0.13 meV per atom in nine of ten, but about one magnetic run in fifty ended in another state."}, "notes": ["A learned potential took the relaxation's first steps, and DFT finished it. No distortion of lower symmetry was looked for, except any that an order of spins or orbitals brings, so the crystal may be unstable against one.", "The values with spin–orbit coupling rest on a further run, with no atom moved and the spins started along c. All the others leave it out.", "The hull is built from a list of measured and predicted phases of these elements, in the same method. Most of those were relaxed by a learned potential and then loosely by DFT, which in a few left the potential's cell as it was.", "In our tests the cohesive energies of 22 transition metals missed by 0.4 eV per atom on average, and a compound carries its elements' errors in proportion.", "The states at the Fermi level are averaged over about 0.1 eV.", "A label such as Pd1 counts that element's sites, in the structure's order.", "Our list of phases has no other structure of this formula, so none was compared."], "caution": "Some of these results are doubtful; see the notes after them.", "structure": {"cell": {"a": 7.691, "c": 19.213}, "sites": [["Cu", "3a", 0, 0, 0], ["Ni", "9b", 0.1666, 0.8334, 0.2064], ["Pd", "3a", 0, 0, 0.373], ["Pd", "3a", 0, 0, 0.7456], ["Te", "3a", 0, 0, 0.1337], ["Te", "3a", 0, 0, 0.6096], ["Te", "9b", 0.1523, 0.8477, 0.4639], ["Te", "9b", 0.1778, 0.8222, 0.9496]], "relaxed_in": "r²SCAN", "before_relaxation": {"source": "a calculated one from the Alexandria database", "space_group": "R3m", "cell": {"a": 7.725, "c": 19.338}, "sites": [["Cu", "3a", 0, 0, 0], ["Ni", "9b", 0.1664, 0.8336, 0.2063], ["Pd", "3a", 0, 0, 0.3725], ["Pd", "3a", 0, 0, 0.7456], ["Te", "3a", 0, 0, 0.1341], ["Te", "3a", 0, 0, 0.6094], ["Te", "9b", 0.1521, 0.8479, 0.4643], ["Te", "9b", 0.1783, 0.8217, 0.9485]]}}, "values": {"formation_energy_eV_per_atom": -0.241, "energy_above_hull_meV_per_atom": 12, "cohesive_energy_eV_per_atom": 3.4, "band_gap_eV": 0.0, "states_at_fermi_level_per_eV_per_atom": 0.56, "unenhanced_sommerfeld_coefficient_mJ_per_K2_per_mol_of_atoms": 1.33, "density_g_per_cm3": 7.46, "volume_Å3_per_atom": 23.43, "magnetic_order": "ferrimagnetic", "kind_of_order_is_decided_in_this_method": false, "net_moment_μB_per_formula_unit": 0.29, "formation_energy_with_spin_orbit_eV_per_atom": -0.237, "band_gap_with_spin_orbit_eV": 0.0, "states_at_fermi_level_with_spin_orbit_per_eV_per_atom": 0.56, "dimensions_of_bonding": 3, "is_polar": true, "nearest_neighbours_Å": {"Cu–Te": 2.56, "Ni–Te": 2.58, "Pd–Te": 2.61}, "neighbours": {"Cu": "4 Te (3 at 2.56 and 1 at 2.57 Å) [CuTe₄ tetrahedron]", "Ni": "6 Te (2 at 2.58, 3 at 2.60 and 1 at 2.62 Å) [NiTe₆ octahedron, angles 84 to 96°]", "Pd1": "6 Te (3 at 2.68 and 3 at 2.70 Å) [PdTe₆ octahedron, angles 82 to 97°]", "Pd2": "4 Te at 2.61 Å [PdTe₄ tetrahedron]", "Te1": "1 Cu at 2.57 Å and 3 Ni at 2.62 Å", "Te2": "3 Ni at 2.60 Å and 1 Pd at 2.61 Å", "Te3": "2 Ni at 2.58 Å and 2 Pd at 2.61 and 2.68 Å", "Te4": "1 Cu at 2.56 Å, 2 Ni at 2.60 Å and 1 Pd at 2.70 Å"}, "shortest_distances_of_other_pairs_Å": {"Ni–Ni": 3.84, "Ni–Pd": 3.89}, "lowest_mixture_of_other_formulas": [{"formula": "Ni3Te4", "space_group": "Fd-3m", "share_of_atoms": 0.5, "formation_energy_eV_per_atom": -0.221, "structure_is_by_analogy": true}, {"formula": "PdTe2", "space_group": "P-3m1", "share_of_atoms": 0.429, "formation_energy_eV_per_atom": -0.334, "structure_is_from": "the Materials Project"}, {"formula": "Cu", "share_of_atoms": 0.071}], "energy_above_that_mixture_meV_per_atom": 12}, "notes_on_the_results": {"notes": ["Through its 4 Te, Cu shares corners with 9 Ni and 3 Pd. Through its 6 Te, Ni shares edges with 4 Ni and 2 Pd, and corners with 3 Cu and 3 Pd. Through its 6 Te, Pd1 shares edges with 6 Ni, and corners with 3 Cu and 3 Pd (Pd–Te–Pd 117°). Through its 4 Te, Pd2 shares corners with 9 Ni and 3 Pd (Pd–Te–Pd 117°).", "The formation energy is relative to fcc Cu, ferromagnetic fcc Ni, fcc Pd (ferromagnetic in r²SCAN, unlike the real metal; the moments lower that metal by about 10 meV per Pd atom) and trigonal Te.", "The magnetic order is undecided, since the lowest states are too close to rank with confidence. DFT often gives a metal weak moments that the real one lacks, so this one's may not be real."]}, "run_times": {"relaxation_and_ground_state": ["The learned potential PET-OMat, first guess at the structure, which DFT may not use (14 atoms): 9 s on 4 vCPUs (AMD EPYC).", "r²SCAN single point, 4 runs (14 atoms): from 20 s (5×5×5 k-mesh, light settings) to 38 s (5×5×5 k-mesh, spin-polarised, light settings) on 4 vCPUs (AMD EPYC), summing to 1.9 min.", "r²SCAN single point, 7 runs (spin-polarised): from 27 s (14 atoms, 5×5×5 k-mesh, light settings) to 2.8 min (28 atoms, 64 k-points, light settings) on 16 vCPUs (AMD EPYC), summing to 7.9 min.", "r²SCAN relaxation, 2 runs (14 atoms, 5×5×5 k-mesh, spin-polarised, 5 steps): 31 to 33 s each on 16 vCPUs (AMD EPYC).", "r²SCAN single point, 2 runs (28 atoms, 64 k-points, spin-polarised, light settings): 2.4 to 4.1 min each on 16 vCPUs (AMD EPYC).", "r²SCAN single point with band energies (14 atoms, 7×7×7 k-mesh, bands at 239 k-points, spin-polarised): 2.4 min on 16 vCPUs (AMD EPYC).", "r²SCAN single point with density of states (14 atoms, 4×4×4 k-mesh, 8×8×8 k-mesh for the density of states, spin-polarised): 73 s on 16 vCPUs (AMD EPYC).", "r²SCAN+SOC single point with density of states (14 atoms, 4×4×4 k-mesh, 8×8×8 k-mesh for the density of states): 4.5 min on 16 vCPUs (Intel Xeon).", "Together these used 6.4 vCPU-hours."]}}